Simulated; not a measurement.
{"material": "amorphous Sm₀.₆Ti₀.₄O₁.₇ on GaN", "family": "amorphous insulators on GaN and silicon carbide", "design": {"channel": "GaN", "host": "Sm", "guest": "Ti", "share": 0.4, "nitrogen": 0}, "what": "one periodic stack of amorphous Sm₀.₆Ti₀.₄O₁.₇ and GaN(0001), with two interfaces", "formula": "Ga120Sm24Ti16H18N120O77", "method": "Quenched from the melt with the learned potential PET-MAD, and partly relaxed in r²SCAN (our DFT code) with the channel's inner planes held. The barriers use this stack's line-up, HSE06 edges for the channel, and dielectric-dependent PBE0 edges for the vibrating glass. The channel is two mirrored halves, whose backs are capped with hydrogen and face each other across a gap.", "check_against_measurements": {"summary": "Barriers for holes were compared with 18 photoemission values from three groups, mostly of simple oxides on GaN. A change of insulator within one group's values was 0.63 eV off, against 1.03 eV for predicting no change, but among the metal oxides alone it was hardly better than predicting no change. Barriers for electrons failed the same check (1.6 eV off, no better than no change), and oxynitrides, the interface's own dipole and the other properties are unchecked.", "properties": {"barrier for holes": {"bar": "missed, with an error in a change of 0.63 eV, where 0.5 was allowed and predicting no change gives 1.03", "least_change_taken_as_resolved": "0.65 eV"}}, "failed": {"barrier for electrons": "an error in a change of 1.63 eV, against a bar of 0.50 and 1.60 for predicting no change"}}, "known_limit": "Against 12 measured cases on GaN and SiC, ten of this method's conduction edges were within about 0.8 eV, as often high as low. MgO's was about 3 eV too low, and that of an oxide of Al and Ti 1.5 eV too high. So a change in the barrier for electrons between insulators was no better than predicting none. Where our DFT code holds a lanthanide's 4f shell in the core, it uses pslibrary's PAW files with an added f projector. That projector was set by agreement with VASP, so a repeat in VASP isn't wholly independent.", "caveats": ["The learned potential treated Sm as Y. DFT has Sm with its 4f shell in the core, so the edges leave out any 4f levels.", "By our own rule, a cell is partly crystallised if its cations' strongest Bragg peak is over half a perfect crystal's. Glassy ones have 0.15 to 0.4 of it, and some lie between.", "The hybrid's gaps of these glasses can miss those of real films by about 2 eV either way. Silica's is 9.9 eV against a measured 8.9 (Afanas'ev and Stesmans, 2000), and MgO's barriers on GaN are 2.3 eV for holes and 0.1 for electrons, against a measured 1.2 and 2.8 (Supardan and colleagues, 2019)."], "quench_ps": 13.8, "partly_crystallised": false, "strongest_bragg_peak_of_the_cations": 0.188, "barriers_ev": {"electrons": 1.192, "holes": 0.939}, "r2scan_gap_at_one_k_point_ev": 2.163, "largest_force_left_ev_angstrom": 1.011, "structure_from_learned_potential": {"lattice_angstrom": [[9.567, 5.524, 0.0], [-9.567, 5.524, 0.0], [0.0, 0.0, 46.796]], "sites_fractional": [["Ga", 0.9978, 0.4998, 0.6014], ["Ga", 0.17, 0.8375, 0.5996], ["Ga", 0.0019, 0.0035, 0.6], ["Ga", 0.1672, 0.3354, 0.5991], ["Ga", 0.3289, 0.6657, 0.5984], ["Ga", 0.3375, 0.1705, 0.5981], ["Ga", 0.5005, 0.5031, 0.6006], ["Ga", 0.6738, 0.8399, 0.6013], ["Ga", 0.4988, 0.0002, 0.5987], ["Ga", 0.6677, 0.3397, 0.5989], ["Ga", 0.8352, 0.6704, 0.6004], ["Ga", 0.8381, 0.1666, 0.5984], ["N", 0.1636, 0.6683, 0.5863], ["N", 0.3342, 0.0023, 0.5849], ["N", 0.1686, 0.1691, 0.5862], ["N", 0.334, 0.5013, 0.5856], ["N", 0.5003, 0.8326, 0.5867], ["N", 0.5012, 0.3383, 0.5853], ["N", 0.6678, 0.6698, 0.5866], ["N", 0.8368, 0.0011, 0.5849], ["N", 0.6688, 0.1692, 0.5864], ["N", 0.8367, 0.5044, 0.586], ["N", 0.0032, 0.8374, 0.5865], ["N", 0.0011, 0.3362, 0.5857], ["Ga", 0.1657, 0.6666, 0.5444], ["Ga", 0.3333, 0.0, 0.5437], ["Ga", 0.1665, 0.1668, 0.5442], ["Ga", 0.3338, 0.4999, 0.5441], ["Ga", 0.5007, 0.8331, 0.5446], ["Ga", 0.5004, 0.3344, 0.5439], ["Ga", 0.6669, 0.6671, 0.5448], ["Ga", 0.8335, 0.9995, 0.5439], ["Ga", 0.6671, 0.1671, 0.5444], ["Ga", 0.8345, 0.5011, 0.5445], ["Ga", 0.0002, 0.8338, 0.5446], ["Ga", 0.0003, 0.3342, 0.5442], ["N", 0.0, 0.5, 0.5304], ["N", 0.1667, 0.8333, 0.5304], ["N", 0.0, 0.0, 0.5304], ["N", 0.1667, 0.3333, 0.5304], ["N", 0.3333, 0.6667, 0.5304], ["N", 0.3333, 0.1667, 0.5304], ["N", 0.5, 0.5, 0.5304], ["N", 0.6667, 0.8333, 0.5304], ["N", 0.5, 0.0, 0.5304], ["N", 0.6667, 0.3333, 0.5304], ["N", 0.8333, 0.6667, 0.5304], ["N", 0.8333, 0.1667, 0.5304], ["Ga", 0.0, 0.5, 0.4886], ["Ga", 0.1667, 0.8333, 0.4886], ["Ga", 0.0, 0.0, 0.4886], ["Ga", 0.1667, 0.3333, 0.4886], ["Ga", 0.3333, 0.6667, 0.4886], ["Ga", 0.3333, 0.1667, 0.4886], ["Ga", 0.5, 0.5, 0.4886], ["Ga", 0.6667, 0.8333, 0.4886], ["Ga", 0.5, 0.0, 0.4886], ["Ga", 0.6667, 0.3333, 0.4886], ["Ga", 0.8333, 0.6667, 0.4886], ["Ga", 0.8333, 0.1667, 0.4886], ["N", 0.1667, 0.6667, 0.4749], ["N", 0.3333, 1.0, 0.4749], ["N", 0.1667, 0.1667, 0.4749], ["N", 0.3333, 0.5, 0.4749], ["N", 0.5, 0.8333, 0.4749], ["N", 0.5, 0.3333, 0.4749], ["N", 0.6667, 0.6667, 0.4749], ["N", 0.8333, 1.0, 0.4749], ["N", 0.6667, 0.1667, 0.4749], ["N", 0.8333, 0.5, 0.4749], ["N", 0.0, 0.8333, 0.4749], ["N", 1.0, 0.3333, 0.4749], ["Ga", 0.1667, 0.6667, 0.4331], ["Ga", 0.3333, 1.0, 0.4331], ["Ga", 0.1667, 0.1667, 0.4331], ["Ga", 0.3333, 0.5, 0.4331], ["Ga", 0.5, 0.8333, 0.4331], ["Ga", 0.5, 0.3333, 0.4331], ["Ga", 0.6667, 0.6667, 0.4331], ["Ga", 0.8333, 1.0, 0.4331], ["Ga", 0.6667, 0.1667, 0.4331], ["Ga", 0.8333, 0.5, 0.4331], ["Ga", 0.0, 0.8333, 0.4331], ["Ga", 1.0, 0.3333, 0.4331], ["N", 0.0, 0.5, 0.4194], ["N", 0.1667, 0.8333, 0.4194], ["N", 0.0, 0.0, 0.4194], ["N", 0.1667, 0.3333, 0.4194], ["N", 0.3333, 0.6667, 0.4194], ["N", 0.3333, 0.1667, 0.4194], ["N", 0.5, 0.5, 0.4194], ["N", 0.6667, 0.8333, 0.4194], ["N", 0.5, 0.0, 0.4194], ["N", 0.6667, 0.3333, 0.4194], ["N", 0.8333, 0.6667, 0.4194], ["N", 0.8333, 0.1667, 0.4194], ["Ga", 0.0, 0.5, 0.3776], ["Ga", 0.1667, 0.8333, 0.3776], ["Ga", 0.0, 0.0, 0.3776], ["Ga", 0.1667, 0.3333, 0.3776], ["Ga", 0.3333, 0.6667, 0.3776], ["Ga", 0.3333, 0.1667, 0.3776], ["Ga", 0.5, 0.5, 0.3776], ["Ga", 0.6667, 0.8333, 0.3776], ["Ga", 0.5, 0.0, 0.3776], ["Ga", 0.6667, 0.3333, 0.3776], ["Ga", 0.8333, 0.6667, 0.3776], ["Ga", 0.8333, 0.1667, 0.3776], ["N", 0.1667, 0.6667, 0.3639], ["N", 0.3333, 1.0, 0.3639], ["N", 0.1667, 0.1667, 0.3639], ["N", 0.3333, 0.5, 0.3639], ["N", 0.5, 0.8333, 0.3639], ["N", 0.5, 0.3333, 0.3639], ["N", 0.6667, 0.6667, 0.3639], ["N", 0.8333, 1.0, 0.3639], ["N", 0.6667, 0.1667, 0.3639], ["N", 0.8333, 0.5, 0.3639], ["N", 0.0, 0.8333, 0.3639], ["N", 1.0, 0.3333, 0.3639], ["H", 0.3333, 1.0, 0.3421], ["H", 0.1667, 0.1667, 0.3421], ["H", 0.3333, 0.5, 0.3421], ["H", 0.5, 0.8333, 0.3421], ["H", 0.6667, 0.6667, 0.3421], ["H", 0.6667, 0.1667, 0.3421], ["H", 0.8333, 0.5, 0.3421], ["H", 0.0, 0.8333, 0.3421], ["H", 1.0, 0.3333, 0.3421], ["Ga", 0.9995, 0.4981, 0.9985], ["Ga", 0.161, 0.828, 0.0008], ["Ga", 0.9996, 0.9968, 0.0002], ["Ga", 0.1648, 0.3285, 0.9996], ["Ga", 0.3329, 0.6665, 0.0008], ["Ga", 0.3313, 0.1642, 0.0017], ["Ga", 0.498, 0.4962, 0.999], ["Ga", 0.6697, 0.8334, 0.0011], ["Ga", 0.4966, 0.0009, 0.9982], ["Ga", 0.6641, 0.3341, 0.0019], ["Ga", 0.8333, 0.6629, 0.9981], ["Ga", 0.8347, 0.1672, 0.0006], ["N", 0.1657, 0.6634, 0.0137], ["N", 0.3298, 0.9953, 0.0138], ["N", 0.1638, 0.1625, 0.0142], ["N", 0.3322, 0.4983, 0.0133], ["N", 0.5007, 0.8363, 0.0129], ["N", 0.4973, 0.3335, 0.0147], ["N", 0.6668, 0.6628, 0.0131], ["N", 0.8347, 0.9999, 0.0137], ["N", 0.6639, 0.1646, 0.013], ["N", 0.8337, 0.4985, 0.0134], ["N", 0.9956, 0.8294, 0.0141], ["N", 0.0008, 0.3334, 0.0138], ["Ga", 0.1663, 0.6657, 0.0553], ["Ga", 0.3331, 0.9991, 0.0554], ["Ga", 0.1661, 0.1663, 0.0556], ["Ga", 0.3334, 0.4996, 0.0551], ["Ga", 0.5002, 0.8343, 0.0551], ["Ga", 0.4997, 0.334, 0.0559], ["Ga", 0.6671, 0.6655, 0.055], ["Ga", 0.8341, 0.0003, 0.0555], ["Ga", 0.666, 0.1658, 0.0552], ["Ga", 0.8342, 0.5007, 0.0552], ["Ga", 0.9991, 0.8326, 0.0555], ["Ga", 0.0005, 0.334, 0.0552], ["N", 0.0, 0.5, 0.0692], ["N", 0.1667, 0.8333, 0.0692], ["N", 0.0, 0.0, 0.0692], ["N", 0.1667, 0.3333, 0.0692], ["N", 0.3333, 0.6667, 0.0692], ["N", 0.3333, 0.1667, 0.0692], ["N", 0.5, 0.5, 0.0692], ["N", 0.6667, 0.8333, 0.0692], ["N", 0.5, 0.0, 0.0692], ["N", 0.6667, 0.3333, 0.0692], ["N", 0.8333, 0.6667, 0.0692], ["N", 0.8333, 0.1667, 0.0692], ["Ga", 0.0, 0.5, 0.111], ["Ga", 0.1667, 0.8333, 0.111], ["Ga", 0.0, 0.0, 0.111], ["Ga", 0.1667, 0.3333, 0.111], ["Ga", 0.3333, 0.6667, 0.111], ["Ga", 0.3333, 0.1667, 0.111], ["Ga", 0.5, 0.5, 0.111], ["Ga", 0.6667, 0.8333, 0.111], ["Ga", 0.5, 0.0, 0.111], ["Ga", 0.6667, 0.3333, 0.111], ["Ga", 0.8333, 0.6667, 0.111], ["Ga", 0.8333, 0.1667, 0.111], ["N", 0.1667, 0.6667, 0.1247], ["N", 0.3333, 1.0, 0.1247], ["N", 0.1667, 0.1667, 0.1247], ["N", 0.3333, 0.5, 0.1247], ["N", 0.5, 0.8333, 0.1247], ["N", 0.5, 0.3333, 0.1247], ["N", 0.6667, 0.6667, 0.1247], ["N", 0.8333, 1.0, 0.1247], ["N", 0.6667, 0.1667, 0.1247], ["N", 0.8333, 0.5, 0.1247], ["N", 0.0, 0.8333, 0.1247], ["N", 1.0, 0.3333, 0.1247], ["Ga", 0.1667, 0.6667, 0.1665], ["Ga", 0.3333, 1.0, 0.1665], ["Ga", 0.1667, 0.1667, 0.1665], ["Ga", 0.3333, 0.5, 0.1665], ["Ga", 0.5, 0.8333, 0.1665], ["Ga", 0.5, 0.3333, 0.1665], ["Ga", 0.6667, 0.6667, 0.1665], ["Ga", 0.8333, 1.0, 0.1665], ["Ga", 0.6667, 0.1667, 0.1665], ["Ga", 0.8333, 0.5, 0.1665], ["Ga", 0.0, 0.8333, 0.1665], ["Ga", 1.0, 0.3333, 0.1665], ["N", 0.0, 0.5, 0.1802], ["N", 0.1667, 0.8333, 0.1802], ["N", 0.0, 0.0, 0.1802], ["N", 0.1667, 0.3333, 0.1802], ["N", 0.3333, 0.6667, 0.1802], ["N", 0.3333, 0.1667, 0.1802], ["N", 0.5, 0.5, 0.1802], ["N", 0.6667, 0.8333, 0.1802], ["N", 0.5, 0.0, 0.1802], ["N", 0.6667, 0.3333, 0.1802], ["N", 0.8333, 0.6667, 0.1802], ["N", 0.8333, 0.1667, 0.1802], ["Ga", 0.0, 0.5, 0.222], ["Ga", 0.1667, 0.8333, 0.222], ["Ga", 0.0, 0.0, 0.222], ["Ga", 0.1667, 0.3333, 0.222], ["Ga", 0.3333, 0.6667, 0.222], ["Ga", 0.3333, 0.1667, 0.222], ["Ga", 0.5, 0.5, 0.222], ["Ga", 0.6667, 0.8333, 0.222], ["Ga", 0.5, 0.0, 0.222], ["Ga", 0.6667, 0.3333, 0.222], ["Ga", 0.8333, 0.6667, 0.222], ["Ga", 0.8333, 0.1667, 0.222], ["N", 0.1667, 0.6667, 0.2357], ["N", 0.3333, 1.0, 0.2357], ["N", 0.1667, 0.1667, 0.2357], ["N", 0.3333, 0.5, 0.2357], ["N", 0.5, 0.8333, 0.2357], ["N", 0.5, 0.3333, 0.2357], ["N", 0.6667, 0.6667, 0.2357], ["N", 0.8333, 1.0, 0.2357], ["N", 0.6667, 0.1667, 0.2357], ["N", 0.8333, 0.5, 0.2357], ["N", 0.0, 0.8333, 0.2357], ["N", 1.0, 0.3333, 0.2357], ["H", 0.3333, 1.0, 0.2575], ["H", 0.1667, 0.1667, 0.2575], ["H", 0.3333, 0.5, 0.2575], ["H", 0.5, 0.8333, 0.2575], ["H", 0.6667, 0.6667, 0.2575], ["H", 0.6667, 0.1667, 0.2575], ["H", 0.8333, 0.5, 0.2575], ["H", 0.0, 0.8333, 0.2575], ["H", 1.0, 0.3333, 0.2575], ["O", 0.4893, 0.0717, 0.6918], ["O", 0.3179, 0.6561, 0.7719], ["Sm", 0.5038, 0.6993, 0.6621], ["O", 0.9489, 0.3423, 0.9084], ["Ti", 0.9961, 0.8301, 0.9405], ["O", 0.686, 0.599, 0.7575], ["O", 0.1675, 0.9441, 0.917], ["Sm", 0.5916, 0.0714, 0.8805], ["O", 0.6713, 0.3503, 0.6379], ["O", 0.2533, 0.6267, 0.8339], ["Ti", 0.5068, 0.1928, 0.9417], ["O", 0.497, 0.3406, 0.6927], ["O", 0.3482, 0.1768, 0.9629], ["O", 0.7064, 0.5444, 0.8222], ["Ti", 0.0191, 0.1153, 0.7728], ["O", 0.4449, 0.4899, 0.7996], ["O", 0.0981, 0.5271, 0.6997], ["O", 0.3717, 0.4529, 0.7432], ["O", 0.168, 0.3134, 0.9608], ["Sm", 0.8733, 0.1917, 0.7259], ["Sm", 0.3899, 0.7063, 0.8717], ["O", 0.0904, 0.0605, 0.8585], ["O", 0.5365, 0.6778, 0.908], ["Ti", 0.832, 0.1601, 0.9247], ["Sm", 0.7371, 0.9555, 0.8253], ["O", 0.9596, 0.0628, 0.8094], ["Sm", 0.8397, 0.6447, 0.8654], ["O", 0.9502, 0.0972, 0.9079], ["O", 0.9906, 0.1868, 0.6882], ["Sm", 0.6708, 0.5145, 0.6665], ["O", 0.6417, 0.3437, 0.9625], ["O", 0.8565, 0.6637, 0.9584], ["O", 0.5637, 0.8246, 0.7421], ["O", 0.2165, 0.3006, 0.8309], ["Sm", 0.742, 0.7831, 0.726], ["O", 0.9972, 0.4922, 0.9594], ["O", 0.6643, 0.8195, 0.9617], ["Sm", 0.298, 0.2887, 0.6717], ["O", 0.482, 0.5549, 0.8567], ["O", 0.8653, 0.4408, 0.7422], ["Ti", 0.5031, 0.4606, 0.7651], ["O", 0.6049, 0.7613, 0.8003], ["O", 0.3466, 0.1709, 0.638], ["O", 0.6199, 0.2127, 0.8458], ["Sm", 0.1883, 0.165, 0.9319], ["O", 0.0709, 0.739, 0.8561], ["Sm", 0.0581, 0.248, 0.869], ["O", 0.2428, 0.6487, 0.9065], ["O", 0.6128, 0.6513, 0.6939], ["Ti", 0.8184, 0.3034, 0.8371], ["O", 0.8391, 0.1496, 0.6377], ["Ti", 0.0671, 0.5887, 0.8354], ["Ti", 0.5942, 0.6162, 0.8258], ["Sm", 0.2126, 0.4536, 0.8002], ["O", 0.4195, 0.2244, 0.9108], ["O", 0.8802, 0.0106, 0.7469], ["O", 0.6399, 0.1038, 0.7384], ["Ti", 0.5134, 0.6791, 0.9465], ["O", 0.8875, 0.6395, 0.6974], ["O", 0.6784, 0.9938, 0.9139], ["Sm", 0.5206, 0.1549, 0.8046], ["O", 0.5426, 0.3109, 0.7678], ["O", 0.4942, 0.5163, 0.9587], ["O", 0.8972, 0.7887, 0.9057], ["Sm", 0.1462, 0.4619, 0.9327], ["O", 0.5935, 0.8862, 0.8613], ["O", 0.499, 0.5076, 0.6402], ["O", 0.3017, 0.639, 0.6381], ["O", 0.9988, 0.0078, 0.6401], ["Sm", 0.3095, 0.5951, 0.7231], ["O", 0.8435, 0.1707, 0.9619], ["Sm", 0.299, 0.8381, 0.9316], ["O", 0.7006, 0.5027, 0.8981], ["Ti", 0.3331, 0.021, 0.6586], ["O", 0.1897, 0.866, 0.6398], ["O", 0.3014, 0.4865, 0.6841], ["O", 0.3763, 0.9152, 0.8863], ["O", 0.3494, 0.6775, 0.9601], ["O", 0.7562, 0.782, 0.8485], ["Sm", 0.8149, 0.4486, 0.9307], ["O", 0.472, 0.0181, 0.9579], ["Sm", 0.5854, 0.2599, 0.7223], ["O", 0.1844, 0.1253, 0.7811], ["Sm", 0.7599, 0.8753, 0.894], ["O", 0.0467, 0.2877, 0.7647], ["O", 0.4866, 0.0112, 0.6379], ["Sm", 0.004, 0.8351, 0.667], ["O", 0.537, 0.9642, 0.7978], ["Ti", 0.9226, 0.5013, 0.7063], ["O", 0.1713, 0.344, 0.6389], ["O", 0.8809, 0.4741, 0.8541], ["Sm", 0.2069, 0.9504, 0.8704], ["Sm", 0.4821, 0.4451, 0.8969], ["O", 0.8451, 0.6765, 0.6393], ["O", 0.0253, 0.3857, 0.832], ["Sm", 0.8066, 0.5003, 0.7823], ["Ti", 0.5528, 0.9614, 0.7105], ["O", 0.0155, 0.6037, 0.8007], ["O", 0.315, 0.0832, 0.8295], ["O", 0.6711, 0.2212, 0.9185], ["O", 0.6858, 0.8592, 0.6402], ["Ti", 0.8812, 0.0373, 0.6649], ["O", 0.8206, 0.1489, 0.8551], ["O", 0.012, 0.4855, 0.6409], ["O", 0.2199, 0.0344, 0.6842], ["O", 0.7132, 0.0225, 0.6909], ["Ti", 0.4924, 0.8025, 0.7782], ["Ti", 0.1624, 0.4881, 0.6577], ["O", 0.418, 0.7869, 0.6967], ["O", 0.0104, 0.9797, 0.9601], ["O", 0.8771, 0.9019, 0.6898], ["O", 0.7625, 0.2967, 0.8001], ["Ti", 0.1742, 0.1272, 0.8223], ["Sm", 0.6799, 0.1783, 0.6568], ["O", 0.7764, 0.3316, 0.6932], ["O", 0.2364, 0.3503, 0.9015], ["O", 0.1358, 0.8038, 0.9617]]}, "structure_after_r2scan": {"lattice_angstrom": [[9.567, 5.524, 0.0], [-9.567, 5.524, 0.0], [0.0, 0.0, 46.796]], "sites_fractional": [["Ga", 0.9938, 0.4979, 0.5984], ["Ga", 0.1674, 0.8366, 0.5992], ["Ga", 0.0009, 0.0046, 0.6003], ["Ga", 0.1632, 0.3356, 0.5981], ["Ga", 0.3227, 0.663, 0.5982], ["Ga", 0.3339, 0.17, 0.5981], ["Ga", 0.4977, 0.5072, 0.5995], ["Ga", 0.6745, 0.8408, 0.5997], ["Ga", 0.496, 0.9997, 0.5991], ["Ga", 0.663, 0.3402, 0.5978], ["Ga", 0.8312, 0.6674, 0.6005], ["Ga", 0.8364, 0.1684, 0.5985], ["N", 0.1607, 0.6684, 0.5853], ["N", 0.3324, 0.0023, 0.5849], ["N", 0.166, 0.169, 0.5859], ["N", 0.3299, 0.5017, 0.5849], ["N", 0.4977, 0.8314, 0.5872], ["N", 0.4957, 0.339, 0.5851], ["N", 0.6678, 0.6714, 0.5857], ["N", 0.8372, 0.0037, 0.5848], ["N", 0.6658, 0.1689, 0.5866], ["N", 0.8317, 0.5033, 0.585], ["N", 0.9998, 0.8368, 0.5869], ["N", 0.9977, 0.3341, 0.5843], ["Ga", 0.1656, 0.6669, 0.5438], ["Ga", 0.3332, 0.0001, 0.5437], ["Ga", 0.1661, 0.1666, 0.5442], ["Ga", 0.3332, 0.5, 0.5438], ["Ga", 0.5, 0.8329, 0.5447], ["Ga", 0.4992, 0.3344, 0.5438], ["Ga", 0.6671, 0.6672, 0.5444], ["Ga", 0.8342, 0.0003, 0.5438], ["Ga", 0.6669, 0.1671, 0.5444], ["Ga", 0.8335, 0.501, 0.5439], ["Ga", 0.9996, 0.8337, 0.5448], ["Ga", 0.9997, 0.3333, 0.5435], ["N", 0.0, 0.5, 0.5304], ["N", 0.1667, 0.8333, 0.5304], ["N", 0.0, 0.0, 0.5304], ["N", 0.1667, 0.3333, 0.5304], ["N", 0.3333, 0.6667, 0.5304], ["N", 0.3333, 0.1667, 0.5304], ["N", 0.5, 0.5, 0.5304], ["N", 0.6667, 0.8333, 0.5304], ["N", 0.5, 0.0, 0.5304], ["N", 0.6667, 0.3333, 0.5304], ["N", 0.8333, 0.6667, 0.5304], ["N", 0.8333, 0.1667, 0.5304], ["Ga", 0.0, 0.5, 0.4886], ["Ga", 0.1667, 0.8333, 0.4886], ["Ga", 0.0, 0.0, 0.4886], ["Ga", 0.1667, 0.3333, 0.4886], ["Ga", 0.3333, 0.6667, 0.4886], ["Ga", 0.3333, 0.1667, 0.4886], ["Ga", 0.5, 0.5, 0.4886], ["Ga", 0.6667, 0.8333, 0.4886], ["Ga", 0.5, 0.0, 0.4886], ["Ga", 0.6667, 0.3333, 0.4886], ["Ga", 0.8333, 0.6667, 0.4886], ["Ga", 0.8333, 0.1667, 0.4886], ["N", 0.1667, 0.6667, 0.4749], ["N", 0.3333, 1.0, 0.4749], ["N", 0.1667, 0.1667, 0.4749], ["N", 0.3333, 0.5, 0.4749], ["N", 0.5, 0.8333, 0.4749], ["N", 0.5, 0.3333, 0.4749], ["N", 0.6667, 0.6667, 0.4749], ["N", 0.8333, 1.0, 0.4749], ["N", 0.6667, 0.1667, 0.4749], ["N", 0.8333, 0.5, 0.4749], ["N", 0.0, 0.8333, 0.4749], ["N", 1.0, 0.3333, 0.4749], ["Ga", 0.1667, 0.6667, 0.4331], ["Ga", 0.3333, 1.0, 0.4331], ["Ga", 0.1667, 0.1667, 0.4331], ["Ga", 0.3333, 0.5, 0.4331], ["Ga", 0.5, 0.8333, 0.4331], ["Ga", 0.5, 0.3333, 0.4331], ["Ga", 0.6667, 0.6667, 0.4331], ["Ga", 0.8333, 1.0, 0.4331], ["Ga", 0.6667, 0.1667, 0.4331], ["Ga", 0.8333, 0.5, 0.4331], ["Ga", 0.0, 0.8333, 0.4331], ["Ga", 1.0, 0.3333, 0.4331], ["N", 0.0, 0.5, 0.4194], ["N", 0.1667, 0.8333, 0.4194], ["N", 0.0, 0.0, 0.4194], ["N", 0.1667, 0.3333, 0.4194], ["N", 0.3333, 0.6667, 0.4194], ["N", 0.3333, 0.1667, 0.4194], ["N", 0.5, 0.5, 0.4194], ["N", 0.6667, 0.8333, 0.4194], ["N", 0.5, 0.0, 0.4194], ["N", 0.6667, 0.3333, 0.4194], ["N", 0.8333, 0.6667, 0.4194], ["N", 0.8333, 0.1667, 0.4194], ["Ga", 0.0, 0.5, 0.3776], ["Ga", 0.1667, 0.8333, 0.3776], ["Ga", 0.0, 0.0, 0.3776], ["Ga", 0.1667, 0.3333, 0.3776], ["Ga", 0.3333, 0.6667, 0.3776], ["Ga", 0.3333, 0.1667, 0.3776], ["Ga", 0.5, 0.5, 0.3776], ["Ga", 0.6667, 0.8333, 0.3776], ["Ga", 0.5, 0.0, 0.3776], ["Ga", 0.6667, 0.3333, 0.3776], ["Ga", 0.8333, 0.6667, 0.3776], ["Ga", 0.8333, 0.1667, 0.3776], ["N", 0.1667, 0.6667, 0.3639], ["N", 0.3333, 1.0, 0.3639], ["N", 0.1667, 0.1667, 0.3639], ["N", 0.3333, 0.5, 0.3639], ["N", 0.5, 0.8333, 0.3639], ["N", 0.5, 0.3333, 0.3639], ["N", 0.6667, 0.6667, 0.3639], ["N", 0.8333, 1.0, 0.3639], ["N", 0.6667, 0.1667, 0.3639], ["N", 0.8333, 0.5, 0.3639], ["N", 0.0, 0.8333, 0.3639], ["N", 1.0, 0.3333, 0.3639], ["H", 0.3333, 1.0, 0.3421], ["H", 0.1667, 0.1667, 0.3421], ["H", 0.3333, 0.5, 0.3421], ["H", 0.5, 0.8333, 0.3421], ["H", 0.6667, 0.6667, 0.3421], ["H", 0.6667, 0.1667, 0.3421], ["H", 0.8333, 0.5, 0.3421], ["H", 0.0, 0.8333, 0.3421], ["H", 1.0, 0.3333, 0.3421], ["Ga", 0.003, 0.4991, 1.0], ["Ga", 0.162, 0.8277, 0.0018], ["Ga", 0.0005, 0.9959, 0.0005], ["Ga", 0.1672, 0.3281, 0.001], ["Ga", 0.3359, 0.6671, 0.0015], ["Ga", 0.3336, 0.1641, 0.0026], ["Ga", 0.4995, 0.4965, 0.9988], ["Ga", 0.6716, 0.8344, 0.0019], ["Ga", 0.4997, 0.0011, 0.9995], ["Ga", 0.6661, 0.3349, 0.0027], ["Ga", 0.8343, 0.6633, 0.9988], ["Ga", 0.8369, 0.1683, 0.0012], ["N", 0.1693, 0.6647, 0.0144], ["N", 0.3318, 0.9948, 0.0143], ["N", 0.1653, 0.1609, 0.0147], ["N", 0.3356, 0.4994, 0.0136], ["N", 0.5032, 0.8366, 0.0136], ["N", 0.499, 0.3345, 0.0149], ["N", 0.6674, 0.6626, 0.0133], ["N", 0.8369, 0.001, 0.014], ["N", 0.6667, 0.166, 0.0136], ["N", 0.8359, 0.4995, 0.0139], ["N", 0.9965, 0.829, 0.0146], ["N", 0.0032, 0.3335, 0.0146], ["Ga", 0.1669, 0.6661, 0.0558], ["Ga", 0.3332, 0.9989, 0.0558], ["Ga", 0.166, 0.1657, 0.0559], ["Ga", 0.334, 0.4998, 0.0553], ["Ga", 0.5003, 0.8343, 0.0555], ["Ga", 0.4998, 0.3345, 0.0561], ["Ga", 0.6669, 0.6652, 0.0551], ["Ga", 0.8344, 0.0004, 0.0557], ["Ga", 0.6665, 0.1661, 0.0555], ["Ga", 0.8344, 0.5009, 0.0555], ["Ga", 0.999, 0.8326, 0.0557], ["Ga", 0.0008, 0.334, 0.0557], ["N", 0.0, 0.5, 0.0692], ["N", 0.1667, 0.8333, 0.0692], ["N", 0.0, 0.0, 0.0692], ["N", 0.1667, 0.3333, 0.0692], ["N", 0.3333, 0.6667, 0.0692], ["N", 0.3333, 0.1667, 0.0692], ["N", 0.5, 0.5, 0.0692], ["N", 0.6667, 0.8333, 0.0692], ["N", 0.5, 0.0, 0.0692], ["N", 0.6667, 0.3333, 0.0692], ["N", 0.8333, 0.6667, 0.0692], ["N", 0.8333, 0.1667, 0.0692], ["Ga", 0.0, 0.5, 0.111], ["Ga", 0.1667, 0.8333, 0.111], ["Ga", 0.0, 0.0, 0.111], ["Ga", 0.1667, 0.3333, 0.111], ["Ga", 0.3333, 0.6667, 0.111], ["Ga", 0.3333, 0.1667, 0.111], ["Ga", 0.5, 0.5, 0.111], ["Ga", 0.6667, 0.8333, 0.111], ["Ga", 0.5, 0.0, 0.111], ["Ga", 0.6667, 0.3333, 0.111], ["Ga", 0.8333, 0.6667, 0.111], ["Ga", 0.8333, 0.1667, 0.111], ["N", 0.1667, 0.6667, 0.1247], ["N", 0.3333, 1.0, 0.1247], ["N", 0.1667, 0.1667, 0.1247], ["N", 0.3333, 0.5, 0.1247], ["N", 0.5, 0.8333, 0.1247], ["N", 0.5, 0.3333, 0.1247], ["N", 0.6667, 0.6667, 0.1247], ["N", 0.8333, 1.0, 0.1247], ["N", 0.6667, 0.1667, 0.1247], ["N", 0.8333, 0.5, 0.1247], ["N", 0.0, 0.8333, 0.1247], ["N", 1.0, 0.3333, 0.1247], ["Ga", 0.1667, 0.6667, 0.1665], ["Ga", 0.3333, 1.0, 0.1665], ["Ga", 0.1667, 0.1667, 0.1665], ["Ga", 0.3333, 0.5, 0.1665], ["Ga", 0.5, 0.8333, 0.1665], ["Ga", 0.5, 0.3333, 0.1665], ["Ga", 0.6667, 0.6667, 0.1665], ["Ga", 0.8333, 1.0, 0.1665], ["Ga", 0.6667, 0.1667, 0.1665], ["Ga", 0.8333, 0.5, 0.1665], ["Ga", 0.0, 0.8333, 0.1665], ["Ga", 1.0, 0.3333, 0.1665], ["N", 0.0, 0.5, 0.1802], ["N", 0.1667, 0.8333, 0.1802], ["N", 0.0, 0.0, 0.1802], ["N", 0.1667, 0.3333, 0.1802], ["N", 0.3333, 0.6667, 0.1802], ["N", 0.3333, 0.1667, 0.1802], ["N", 0.5, 0.5, 0.1802], ["N", 0.6667, 0.8333, 0.1802], ["N", 0.5, 0.0, 0.1802], ["N", 0.6667, 0.3333, 0.1802], ["N", 0.8333, 0.6667, 0.1802], ["N", 0.8333, 0.1667, 0.1802], ["Ga", 0.0, 0.5, 0.222], ["Ga", 0.1667, 0.8333, 0.222], ["Ga", 0.0, 0.0, 0.222], ["Ga", 0.1667, 0.3333, 0.222], ["Ga", 0.3333, 0.6667, 0.222], ["Ga", 0.3333, 0.1667, 0.222], ["Ga", 0.5, 0.5, 0.222], ["Ga", 0.6667, 0.8333, 0.222], ["Ga", 0.5, 0.0, 0.222], ["Ga", 0.6667, 0.3333, 0.222], ["Ga", 0.8333, 0.6667, 0.222], ["Ga", 0.8333, 0.1667, 0.222], ["N", 0.1667, 0.6667, 0.2357], ["N", 0.3333, 1.0, 0.2357], ["N", 0.1667, 0.1667, 0.2357], ["N", 0.3333, 0.5, 0.2357], ["N", 0.5, 0.8333, 0.2357], ["N", 0.5, 0.3333, 0.2357], ["N", 0.6667, 0.6667, 0.2357], ["N", 0.8333, 1.0, 0.2357], ["N", 0.6667, 0.1667, 0.2357], ["N", 0.8333, 0.5, 0.2357], ["N", 0.0, 0.8333, 0.2357], ["N", 1.0, 0.3333, 0.2357], ["H", 0.3333, 1.0, 0.2575], ["H", 0.1667, 0.1667, 0.2575], ["H", 0.3333, 0.5, 0.2575], ["H", 0.5, 0.8333, 0.2575], ["H", 0.6667, 0.6667, 0.2575], ["H", 0.6667, 0.1667, 0.2575], ["H", 0.8333, 0.5, 0.2575], ["H", 0.0, 0.8333, 0.2575], ["H", 1.0, 0.3333, 0.2575], ["O", 0.4698, 0.0656, 0.691], ["O", 0.3289, 0.6407, 0.7684], ["Sm", 0.5003, 0.7273, 0.6598], ["O", 0.9512, 0.3413, 0.9082], ["Ti", 0.9966, 0.825, 0.9415], ["O", 0.7042, 0.5762, 0.7565], ["O", 0.1706, 0.9414, 0.9189], ["Sm", 0.593, 0.0791, 0.8814], ["O", 0.6463, 0.347, 0.6362], ["O", 0.2649, 0.6298, 0.8318], ["Ti", 0.5148, 0.1898, 0.9435], ["O", 0.4402, 0.3238, 0.6894], ["O", 0.3553, 0.1699, 0.9641], ["O", 0.6769, 0.5278, 0.8132], ["Ti", 0.0293, 0.1108, 0.7713], ["O", 0.4398, 0.5059, 0.8016], ["O", 0.0426, 0.5197, 0.6904], ["O", 0.4075, 0.4222, 0.7472], ["O", 0.1772, 0.3092, 0.9629], ["Sm", 0.862, 0.1879, 0.7281], ["Sm", 0.3965, 0.7053, 0.8715], ["O", 0.0749, 0.0463, 0.8573], ["O", 0.5496, 0.6866, 0.909], ["Ti", 0.8365, 0.16, 0.9257], ["Sm", 0.7407, 0.9658, 0.8215], ["O", 0.974, 0.0853, 0.8084], ["Sm", 0.8385, 0.6374, 0.8629], ["O", 0.9584, 0.0987, 0.9099], ["O", 0.9786, 0.17, 0.6888], ["Sm", 0.6364, 0.5015, 0.667], ["O", 0.6451, 0.3465, 0.9635], ["O", 0.8527, 0.6624, 0.9591], ["O", 0.5718, 0.8258, 0.7413], ["O", 0.2266, 0.2934, 0.8305], ["Sm", 0.7504, 0.7698, 0.7272], ["O", 0.0091, 0.499, 0.9613], ["O", 0.6719, 0.8251, 0.9627], ["Sm", 0.2189, 0.2405, 0.6719], ["O", 0.4992, 0.5561, 0.8589], ["O", 0.8822, 0.4103, 0.7417], ["Ti", 0.536, 0.4616, 0.7741], ["O", 0.6222, 0.7622, 0.7964], ["O", 0.3266, 0.1577, 0.6379], ["O", 0.6306, 0.2209, 0.8443], ["Sm", 0.1923, 0.1586, 0.9327], ["O", 0.0703, 0.7243, 0.8543], ["Sm", 0.0667, 0.2499, 0.8697], ["O", 0.2442, 0.6457, 0.9067], ["O", 0.5714, 0.6436, 0.6974], ["Ti", 0.8238, 0.2918, 0.836], ["O", 0.8342, 0.1516, 0.6379], ["Ti", 0.0787, 0.586, 0.8323], ["Ti", 0.5952, 0.623, 0.8257], ["Sm", 0.21, 0.4473, 0.7979], ["O", 0.4305, 0.2135, 0.9114], ["O", 0.8789, 0.0016, 0.749], ["O", 0.6128, 0.099, 0.7389], ["Ti", 0.5228, 0.686, 0.9472], ["O", 0.87, 0.6513, 0.7043], ["O", 0.6844, 0.994, 0.9145], ["Sm", 0.5079, 0.1316, 0.8049], ["O", 0.5537, 0.3011, 0.7733], ["O", 0.4995, 0.5183, 0.958], ["O", 0.9102, 0.7826, 0.9046], ["Sm", 0.1532, 0.4589, 0.9343], ["O", 0.602, 0.8914, 0.86], ["O", 0.4986, 0.5381, 0.638], ["O", 0.287, 0.6397, 0.6379], ["O", 0.0014, 0.0153, 0.6408], ["Sm", 0.3681, 0.5807, 0.7222], ["O", 0.8517, 0.1833, 0.9626], ["Sm", 0.3052, 0.8377, 0.9331], ["O", 0.711, 0.492, 0.8964], ["Ti", 0.3229, 0.0149, 0.6584], ["O", 0.1846, 0.8589, 0.6391], ["O", 0.2448, 0.4569, 0.6859], ["O", 0.3768, 0.9084, 0.8862], ["O", 0.3561, 0.678, 0.961], ["O", 0.7622, 0.7823, 0.8447], ["Sm", 0.8256, 0.4508, 0.932], ["O", 0.4848, 0.0173, 0.9595], ["Sm", 0.5186, 0.2459, 0.7224], ["O", 0.1831, 0.0998, 0.781], ["Sm", 0.7756, 0.884, 0.892], ["O", 0.0635, 0.2826, 0.7611], ["O", 0.4811, 0.0045, 0.6384], ["Sm", 0.994, 0.8177, 0.6681], ["O", 0.5289, 0.9436, 0.7982], ["Ti", 0.8933, 0.4984, 0.7078], ["O", 0.1545, 0.3435, 0.6371], ["O", 0.8681, 0.477, 0.8393], ["Sm", 0.1965, 0.9365, 0.8714], ["Sm", 0.4921, 0.4469, 0.9007], ["O", 0.8298, 0.6643, 0.6394], ["O", 0.0368, 0.3912, 0.8361], ["Sm", 0.8226, 0.4707, 0.7829], ["Ti", 0.5389, 0.9607, 0.7107], ["O", 0.0513, 0.589, 0.7954], ["O", 0.3087, 0.071, 0.8311], ["O", 0.6793, 0.2194, 0.9209], ["O", 0.6978, 0.871, 0.6387], ["Ti", 0.8646, 0.0265, 0.6631], ["O", 0.8254, 0.1463, 0.8571], ["O", 0.9903, 0.4715, 0.6368], ["O", 0.2033, 0.0146, 0.6851], ["O", 0.6977, 0.0213, 0.6905], ["Ti", 0.4955, 0.7916, 0.7765], ["Ti", 0.1405, 0.4879, 0.6566], ["O", 0.4054, 0.7858, 0.6985], ["O", 0.0075, 0.9742, 0.9607], ["O", 0.8524, 0.8866, 0.6875], ["O", 0.7813, 0.2487, 0.7992], ["Ti", 0.1709, 0.1181, 0.8224], ["Sm", 0.6742, 0.1884, 0.6579], ["O", 0.7224, 0.3532, 0.6946], ["O", 0.2458, 0.3487, 0.9026], ["O", 0.1323, 0.7997, 0.9631]]}, "definitions": "The barrier for holes is the channel's valence edge less the insulator's, and that for electrons is the insulator's conduction edge less the channel's. By our own rule, the glass's valence edge passes over one filled level for every 20 anions, which in oxides usually puts it 0.2 to 0.7 eV under the highest, and with nitrogen can put it further. Its conduction edge passes over up to as many empty levels that are spread over fewer than ten atoms.", "run_times": ["r²SCAN and HSE06 on the channel's crystal in our DFT code (4 atoms): 11 s on 16 vCPUs (Intel Xeon).", "melt, quench and vibrations of the glass with PET-MAD, 6 runs (100 atoms): 1,470 to 1,981 s each on 4 vCPUs (AMD EPYC).", "r²SCAN relaxation of the glass in our DFT code, 6 runs (100 atoms): 334 to 703 s each on 16 vCPUs (Intel Xeon).", "levels of the glass in our DFT code, once with HSE06 and twice with dielectric-dependent PBE0, 6 runs (100 atoms): 313 to 449 s each on 16 vCPUs (AMD EPYC, Intel Xeon).", "melt and quench of the insulator on the channel with PET-MAD, 10 runs (285 atoms): 716 to 1,649 s each on 16 vCPUs (AMD EPYC, Intel Xeon).", "r²SCAN relaxation of the stack in our DFT code, 10 runs (375 atoms): 560 to 1,437 s each on 16 vCPUs (AMD EPYC, Intel Xeon)."]}